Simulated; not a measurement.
{"series": "Core levels of the products of the adsorption of the hydrides of Ge, As, Se and Br on bare Mo(110)", "what_changes": "the element", "about": "These values are gathered from the members' own records, and the series may have further members that aren't given here. A pair of members is compared in the methods that have both. The methods disagree on it if two put it in opposite orders, each by more than any stated margin, and it's otherwise too close to tell if one is within that margin. Signs are counted likewise. A percentage is null where the mean size is within the margin. Agreement between methods doesn't show that they're right.", "quantities": [{"quantity": "shift of the named atom's line from the free molecule's, in eV", "methods_and_checks": ["Plane-wave PAW DFT in VASP 6.6.1, as the difference of total energies with and without a core hole, corrected on a surface for the hole's periodic images. Each functional takes the same structure, which r²SCAN+rVV10 in our DFT code relaxed, mostly from a learned potential's proposal. Each element's binding energies are tied to one measured line, so the functionals' agreement on their size shows little, and it's their changes between members that test them. The runs have a frozen core, and on our test molecules r²SCAN's 2p shifts of Al, Si, P and S were on average 6 to 7% larger than all-electron PySCF's, by up to 0.6 eV, and some metals' were off by as large a share or more. A small shift whose initial- and final-state parts nearly cancel can be off by a larger one. A member with unlike atoms of an element gives the sort that its note names. Unless the quantity names an element, that atom can be of another element from one member to the next, as the one that binds comes first. Outside metals each face has its own zero, its vacuum level, so a change of binding energy between faces includes that of their potentials, and spectra wouldn't show it as it stands. Members can differ in their site and coverage, and their own records have the known errors."], "members": [{"member": "GeH4", "note": "3d5/2 of Ge in GeH, bonded to H, and to 4 Mo of the surface; counted from free GeH4's Ge bonded to 4 H; its sort is unchecked against measurements", "r²SCAN": -3.83, "RPBE": -3.84, "PBEsol": -3.53}, {"member": "AsH3", "note": "3d5/2 of As, bonded to 4 Mo of the surface; counted from free AsH3's As bonded to 3 H; its sort is unchecked against measurements", "r²SCAN": -4.24, "RPBE": -4.23, "PBEsol": -3.87}, {"member": "H2Se", "note": "3d5/2 of Se, bonded to 4 Mo of the surface; counted from free H2Se's Se bonded to 2 H; its sort is unchecked against measurements", "r²SCAN": -3.73, "RPBE": -3.77, "PBEsol": -3.43}, {"member": "HBr", "note": "3d5/2 of Br, bonded to 3 Mo of the surface; counted from free HBr's Br bonded to H", "r²SCAN": -3.03, "RPBE": -3.15, "PBEsol": -2.87}], "agreement": {"margin": 0.1, "all methods": {"on_each_member's_sign": {"agree": 4, "disagree": 0}, "on_each_pair's_order": {"agree": 5, "disagree": 0, "too_close_to_tell": 1}}, "RPBE against r²SCAN": {"on_each_member's_sign": {"agree": 4, "disagree": 0}, "on_each_pair's_order": {"agree": 5, "disagree": 0, "too_close_to_tell": 1}, "mean_difference": -0.04, "mean_absolute_difference_as_percent_of_the_mean_size": 1.2, "mean_absolute_difference_in_changes_between_members_as_percent_of_their_mean_size": 11.3}, "PBEsol against r²SCAN": {"on_each_member's_sign": {"agree": 4, "disagree": 0}, "on_each_pair's_order": {"agree": 5, "disagree": 0, "too_close_to_tell": 1}, "mean_difference": 0.282, "mean_absolute_difference_as_percent_of_the_mean_size": 7.6, "mean_absolute_difference_in_changes_between_members_as_percent_of_their_mean_size": 16.9}}}, {"quantity": "shift from the substrate's own line, of a surface atom that the species has changed, in eV", "methods_and_checks": ["Plane-wave PAW DFT in VASP 6.6.1, as the difference of total energies with and without a core hole, corrected on a surface for the hole's periodic images. Each functional takes the same structure, which r²SCAN+rVV10 in our DFT code relaxed, mostly from a learned potential's proposal. Each element's binding energies are tied to one measured line, so the functionals' agreement on their size shows little, and it's their changes between members that test them. The runs have a frozen core, and on our test molecules r²SCAN's 2p shifts of Al, Si, P and S were on average 6 to 7% larger than all-electron PySCF's, by up to 0.6 eV, and some metals' were off by as large a share or more. A small shift whose initial- and final-state parts nearly cancel can be off by a larger one. A member with unlike atoms of an element gives the sort that its note names. Unless the quantity names an element, that atom can be of another element from one member to the next, as the one that binds comes first. Outside metals each face has its own zero, its vacuum level, so a change of binding energy between faces includes that of their potentials, and spectra wouldn't show it as it stands. Members can differ in their site and coverage, and their own records have the known errors."], "members": [{"member": "GeH4", "note": "3d5/2 of surface Mo bonded to H and 10 Mo, and to Ge of the species; its sort is unchecked against measurements", "r²SCAN": -0.18, "RPBE": -0.2, "PBEsol": -0.21}, {"member": "AsH3", "note": "3d5/2 of surface Mo bonded to 10 Mo, and to As of the species; its sort is unchecked against measurements", "r²SCAN": -0.15, "RPBE": -0.17, "PBEsol": -0.18}, {"member": "H2Se", "note": "3d5/2 of surface Mo bonded to 10 Mo, and to Se of the species; its sort is unchecked against measurements", "r²SCAN": -0.12, "RPBE": -0.14, "PBEsol": -0.14}, {"member": "HBr", "note": "3d5/2 of surface Mo bonded to 10 Mo, and to Br of the species", "r²SCAN": -0.17, "RPBE": -0.19, "PBEsol": -0.18}], "agreement": {"margin": 0.1, "all methods": {"on_each_member's_sign": {"agree": 4, "disagree": 0}, "on_each_pair's_order": {"agree": 0, "disagree": 0, "too_close_to_tell": 6}}, "RPBE against r²SCAN": {"on_each_member's_sign": {"agree": 4, "disagree": 0}, "on_each_pair's_order": {"agree": 0, "disagree": 0, "too_close_to_tell": 6}, "mean_difference": -0.02, "mean_absolute_difference_as_percent_of_the_mean_size": 12.9, "mean_absolute_difference_in_changes_between_members_as_percent_of_their_mean_size": null}, "PBEsol against r²SCAN": {"on_each_member's_sign": {"agree": 4, "disagree": 0}, "on_each_pair's_order": {"agree": 0, "disagree": 0, "too_close_to_tell": 6}, "mean_difference": -0.0225, "mean_absolute_difference_as_percent_of_the_mean_size": 14.5, "mean_absolute_difference_in_changes_between_members_as_percent_of_their_mean_size": null}}}]}